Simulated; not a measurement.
{"formula": "Ti4Ni2N", "space_group": "Fd-3m", "property": "relaxed structure and formation energy", "method": {"name": "r²SCAN", "program": "dft", "known_error": "On alloys and other crystals with few anions or none in our tests, it missed measured formation enthalpies by 0.05 eV per atom and volumes by 1.5% on average. Its competing phases and elements may have used any of our builds. Put on one zero, their energies agreed within 0.13 meV per atom in nine of ten, but about one magnetic run in fifty ended in another state."}, "notes": ["A learned potential took the relaxation's first steps, and DFT finished it. No distortion of lower symmetry was looked for, except any that an order of spins or orbitals brings, so the crystal may be unstable against one.", "The hull is built from a list of measured and predicted phases of these elements, in the same method. Most of those were relaxed by a learned potential and then loosely by DFT, which in a few left the potential's cell as it was.", "In our tests the cohesive energies of 22 transition metals missed by 0.4 eV per atom on average, and a compound carries its elements' errors in proportion.", "The states at the Fermi level are averaged over about 0.1 eV.", "A label such as Ti1 counts that element's sites, in the structure's order.", "The formation energy is relative to ω-Ti (lower in r²SCAN than its usual form), ferromagnetic fcc Ni and N₂ molecules.", "Our list of phases has no other structure of this formula, so none was compared."], "values": {"formation_energy_eV_per_atom": -0.893, "energy_above_hull_meV_per_atom": 0, "cohesive_energy_eV_per_atom": 5.58, "band_gap_eV": 0.0, "states_at_fermi_level_per_eV_per_atom": 0.79, "unenhanced_sommerfeld_coefficient_mJ_per_K2_per_mol_of_atoms": 1.86, "density_g_per_cm3": 6.02, "volume_Å3_per_atom": 12.72, "magnetic_order": "none", "dimensions_of_bonding": 3, "is_polar": false, "nearest_neighbours_Å": {"Ti–N": 2.09, "Ti–Ni": 2.46}, "neighbours": {"Ti1": "6 Ni at 2.46 Å and 6 Ti at 2.94 Å [icosahedron]", "Ti2": "2 N at 2.09 Å (144° apart), 4 Ni (2 at 2.60 and 2 at 2.94 Å) and 10 Ti (4 at 2.91, 2 at 2.94 and 4 at 3.01 Å)", "Ni": "9 Ti (3 at 2.46, 3 at 2.60 and 3 at 2.94 Å) and 3 Ni at 2.77 Å", "N": "6 Ti at 2.09 Å [NTi₆ octahedron]"}, "lowest_mixture_of_other_formulas": [{"formula": "Ti3NiN", "space_group": "Cmcm", "share_of_atoms": 0.714, "formation_energy_eV_per_atom": -1.061, "structure_is_from": "Alexandria"}, {"formula": "TiNi", "space_group": "Cmcm", "share_of_atoms": 0.286, "formation_energy_eV_per_atom": -0.4, "structure_is_from": "the Materials Project"}], "energy_above_that_mixture_meV_per_atom": -21}, "structure": {"origin_choice": 2, "cell": {"a": 11.252}, "sites": [["Ti", "16c", 0, 0, 0], ["Ti", "48f", 0.4421, 0.125, 0.125], ["Ni", "32e", 0.212, 0.212, 0.212], ["N", "16d", 0.5, 0.5, 0.5]], "relaxed_in": "r²SCAN", "before_relaxation": {"source": "a calculated one from the Alexandria database", "space_group": "Fd-3m", "origin_choice": 2, "cell": {"a": 11.314}, "sites": [["Ti", "16c", 0, 0, 0], ["Ti", "48f", 0.4429, 0.125, 0.125], ["Ni", "32e", 0.2109, 0.2109, 0.2109], ["N", "16d", 0.5, 0.5, 0.5]]}}, "notes_on_the_results": {"notes": ["The relaxed crystal is itself among the listed phases, one built by analogy with a form of Zr₄Ni₂N.", "No lower state came from starting with parallel or opposed spins. The first, coarse run had moments, which died in the relaxation."]}, "run_times": {"relaxation_and_ground_state": ["The learned potential PET-OMat, first guess at the structure, which DFT may not use (28 atoms): 11 s on 4 vCPUs (AMD EPYC).", "r²SCAN single point, 3 runs (28 atoms): from 28 s (5×5×5 k-mesh, light settings) to 57 s (3×3×3 k-mesh, spin-polarised) on 4 vCPUs (Intel Xeon), summing to 1.9 min.", "r²SCAN single point, 10 runs: from 9 s (28 atoms, 5×5×5 k-mesh, spin-polarised, light settings) to 4.3 min (56 atoms, 64 k-points, spin-polarised, light settings) on 16 vCPUs, summing to 7.1 min.", "r²SCAN relaxation, 2 runs (28 atoms, 5×5×5 k-mesh, spin-polarised, 6 steps): 23 to 36 s each on 16 vCPUs (AMD EPYC).", "r²SCAN single point with band energies (28 atoms, 5×5×5 k-mesh, bands at 47 k-points): 38 s on 16 vCPUs (Intel Xeon).", "Together these used 2.5 vCPU-hours."]}}